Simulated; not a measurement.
{"formula": "Te2O5", "space_group": "P2_1", "property": "Raman spectrum", "method": {"name": "harmonic modes at Γ, from force constants, Born charges and Raman tensors by perturbation theory in r²SCAN, with Placzek's formula for a powder's areas at 532 nm and 300 K, off resonance", "program": "The DFT code, with our own scripts for the modes, their symmetries and their areas", "known_error": "In our tests on 40 insulators, half of 110 measured Raman lines were met within 1.4%, and nine in ten within 7%; the line of largest area was the one that is measured strongest in 8 of 10 crystals (whose spectra we took from memory), and no efficiency was set against a measured one."}, "notes": ["Strongest means of largest area. Widths aren't calculated, and a narrow line may stand taller.", "Only a few kinds of bond are examined in naming a mode's motion, so it may also stretch others.", "The values leave out spin–orbit coupling.", "The remaining notes are on the crystal's structure and ground state.", "The gap in r²SCAN is typically 20 to 30% too narrow, by our tests."], "caution": "Some of these results are doubtful; see the notes after them.", "values": {"lines_allowed_by_symmetry": 39, "strongest_line_cm-1": 779, "strongest_line_percent_of_area": 33, "strongest_line_efficiency_1e-9_per_cm_per_sr": 830, "total_efficiency_1e-9_per_cm_per_sr": 2500, "lines": [{"frequency_cm-1": 60, "symmetry": "A", "area_percent_of_strongest": 13, "kinetic_energy_and_motion": "Te 63%, O 37%"}, {"frequency_cm-1": 92, "symmetry": "A", "area_percent_of_strongest": 4, "kinetic_energy_and_motion": "O 91%"}, {"frequency_cm-1": 108, "symmetry": "B", "area_percent_of_strongest": 4, "kinetic_energy_and_motion": "Te 86%"}, {"frequency_cm-1": 136, "symmetry": "A", "area_percent_of_strongest": 5, "kinetic_energy_and_motion": "Te 78%, O 22%"}, {"frequency_cm-1": 166, "symmetry": "B", "area_percent_of_strongest": 1, "kinetic_energy_and_motion": "Te 69%, O 31%"}, {"frequency_cm-1": 179, "symmetry": "A", "area_percent_of_strongest": 2, "kinetic_energy_and_motion": "Te 70%, O 30%"}, {"frequency_cm-1": 186, "symmetry": "B", "area_percent_of_strongest": 9, "kinetic_energy_and_motion": "Te 83%, O 17%"}, {"frequency_cm-1": 186, "symmetry": "A", "area_percent_of_strongest": 3, "kinetic_energy_and_motion": "O 62%, Te 38%"}, {"frequency_cm-1": 201, "symmetry": "A", "area_percent_of_strongest": "<1", "kinetic_energy_and_motion": "Te 66%, O 34%"}, {"frequency_cm-1": 217, "symmetry": "B", "area_percent_of_strongest": 3, "kinetic_energy_and_motion": "O 85%, Te 15%"}, {"frequency_cm-1": 223, "symmetry": "A", "area_percent_of_strongest": 19, "kinetic_energy_and_motion": "O 83%, Te 17%"}, {"frequency_cm-1": 255, "symmetry": "B", "area_percent_of_strongest": 2, "kinetic_energy_and_motion": "O 77%, Te 23%"}, {"frequency_cm-1": 261, "symmetry": "B", "area_percent_of_strongest": 1, "kinetic_energy_and_motion": "O 71%, Te 29%"}, {"frequency_cm-1": 266, "symmetry": "A", "area_percent_of_strongest": 4, "kinetic_energy_and_motion": "O 87%"}, {"frequency_cm-1": 277, "symmetry": "B", "area_percent_of_strongest": 1, "kinetic_energy_and_motion": "O 91%"}, {"frequency_cm-1": 292, "symmetry": "A", "area_percent_of_strongest": "<1", "kinetic_energy_and_motion": "Te 53%, O 47%"}, {"frequency_cm-1": 308, "symmetry": "A", "area_percent_of_strongest": 6, "kinetic_energy_and_motion": "O 69%, Te 31%"}, {"frequency_cm-1": 317, "symmetry": "B", "area_percent_of_strongest": 1, "kinetic_energy_and_motion": "O 65%, Te 35%"}, {"frequency_cm-1": 347, "symmetry": "B", "area_percent_of_strongest": "<1", "kinetic_energy_and_motion": "O 87%"}, {"frequency_cm-1": 372, "symmetry": "A", "area_percent_of_strongest": 6, "kinetic_energy_and_motion": "O 91%"}, {"frequency_cm-1": 390, "symmetry": "B", "area_percent_of_strongest": "<1", "kinetic_energy_and_motion": "O 94%"}, {"frequency_cm-1": 397, "symmetry": "B", "area_percent_of_strongest": "<1", "kinetic_energy_and_motion": "O 91%"}, {"frequency_cm-1": 408, "symmetry": "A", "area_percent_of_strongest": 21, "kinetic_energy_and_motion": "O 89%"}, {"frequency_cm-1": 433, "symmetry": "A", "area_percent_of_strongest": 6, "kinetic_energy_and_motion": "O 72%, Te 28%"}, {"frequency_cm-1": 446, "symmetry": "B", "area_percent_of_strongest": 1, "kinetic_energy_and_motion": "O 94%"}, {"frequency_cm-1": 457, "symmetry": "A", "area_percent_of_strongest": 16, "kinetic_energy_and_motion": "O 95%"}, {"frequency_cm-1": 508, "symmetry": "B", "area_percent_of_strongest": 2, "kinetic_energy_and_motion": "O 70%, Te 30%"}, {"frequency_cm-1": 528, "symmetry": "A", "area_percent_of_strongest": 15, "kinetic_energy_and_motion": "O 91%"}, {"frequency_cm-1": 543, "symmetry": "B", "area_percent_of_strongest": "<1", "kinetic_energy_and_motion": "O 90%"}, {"frequency_cm-1": 619, "symmetry": "A", "area_percent_of_strongest": 4, "kinetic_energy_and_motion": "O 100%; stretches Te–O"}, {"frequency_cm-1": 640, "symmetry": "B", "area_percent_of_strongest": 2, "kinetic_energy_and_motion": "O 96%; stretches Te–O"}, {"frequency_cm-1": 654, "symmetry": "A", "area_percent_of_strongest": 5, "kinetic_energy_and_motion": "O 91%; stretches Te–O"}, {"frequency_cm-1": 660, "symmetry": "B", "area_percent_of_strongest": 1, "kinetic_energy_and_motion": "O 94%; stretches Te–O"}, {"frequency_cm-1": 673, "symmetry": "B", "area_percent_of_strongest": 3, "kinetic_energy_and_motion": "O 95%; stretches Te–O"}, {"frequency_cm-1": 681, "symmetry": "A", "area_percent_of_strongest": 33, "kinetic_energy_and_motion": "O 92%; stretches Te–O"}, {"frequency_cm-1": 727, "symmetry": "A", "area_percent_of_strongest": 1, "kinetic_energy_and_motion": "O 95%; stretches Te–O"}, {"frequency_cm-1": 779, "symmetry": "A", "area_percent_of_strongest": 100, "kinetic_energy_and_motion": "O 96%; stretches Te–O"}, {"frequency_cm-1": 805, "symmetry": "B", "area_percent_of_strongest": 3, "kinetic_energy_and_motion": "O 97%; stretches Te–O"}, {"frequency_cm-1": 817, "symmetry": "B", "area_percent_of_strongest": 3, "kinetic_energy_and_motion": "O 95%; stretches Te–O"}], "optical_modes_by_where_symmetry_allows_them": {"Raman and infrared": "20A + 19B"}, "mean_electronic_permittivity": 4.27}, "structure": {"cell": {"a": 5.411, "b": 4.73, "c": 8.029, "beta": 103.83}, "sites": [["Te", "2a", 0.1378, 0, 0.3785], ["Te", "2a", 0.2562, 0.3866, 0.0106], ["O", "2a", 0.0336, 0.6477, 0.0966], ["O", "2a", 0.1223, 0.3467, 0.4885], ["O", "2a", 0.1676, 0.5798, 0.7932], ["O", "2a", 0.333, 0.2078, 0.2238], ["O", "2a", 0.4692, 0.1464, 0.9085]], "relaxed_in": "r²SCAN", "starting_structure": "a measured one from the Crystallography Open Database"}, "ground_state": {"method": "r²SCAN", "program": "dft", "energy_above_hull_meV_per_atom": 0, "magnetic_order": "none"}, "notes_on_the_results": {"notes": ["In the vibration at 779 cm⁻¹, with the largest move of an atom taken as 0.1 Å, the first-order changes of length include −0.09 to +0.10 Å for Te–O (1.86 to 2.09 Å long, and changing most at 1.92).", "With a least direct gap of only 2.58 eV in r²SCAN, the Raman strengths are rough, and in our test a gap of 1.2 eV gave ZnO the wrong strongest line. They grow fast as a gap narrows, so any error in the gap shows in them, and a laser of 2.33 eV that is near the real gap, or above it, gives other strengths, by resonance.", "Polar modes are given at their transverse frequencies, with only the Raman area that is scattered within about 15 cm⁻¹ of those. Their longitudinal and oblique waves scatter at other frequencies, up to 827 cm⁻¹, and are left out of the lines, the total and the shares.", "A separate calculation of its harmonic spectrum, by frozen waves, found no imaginary mode at its own wavevectors."]}, "run_times": {"this_property": ["r²SCAN DFPT Γ-point phonons, permittivity and Born charges with their ground state (14 atoms, 80 k-points, further k-points of its own for the field's response): 26 s on 16 vCPUs (AMD EPYC).", "r²SCAN DFPT Raman tensors and χ⁽²⁾ with their ground state (14 atoms, 75 k-points, further k-points of its own for the field's response): 61 s on 16 vCPUs (AMD EPYC).", "Together these used 23 vCPU-minutes."]}}